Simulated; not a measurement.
{"reaction": "Zr(CH2Ph)Cl3 → ZrCl3 + CH2Ph", "what": "Loss of CH2Ph from (benzyl)trichlorozirconium as a radical, in the gas", "ligands": {"CH2Ph": "benzyl"}, "about": "Each species is calculated as one uncharged molecule in vacuum, in its lowest form found, whatever its form in a real solid, liquid or vapour. Molecules are chosen to fill series, and some have never been made.", "series": ["Loss of CH2Ph from M(CH2Ph)Cl3 as a radical, in the gas", "Loss of X from ZrCl3X as a radical, in the gas"], "method": {"program": "The DFT code, in Gaussian basis sets, with all electrons and scalar relativity (X2C).", "structures": "Shapes, conformers and spins were searched with the learned potential OrbMol-v2. The lowest few of each spin were then relaxed in PBE0-D3(BJ), which also gave the harmonic vibrations. That used x2c-TZVPPall on C and H, and the energies' basis on other atoms.", "energies": "Single points on those structures, each with a search for lower electronic states, in x2c-TZVPPall (quadruple zeta from K on) with added diffuse functions, and with no counterpoise correction. Open shells are unrestricted, and so is a singlet where that lowers it. Each species has the spin that is lowest in ωB97M-V, which is the main method. ωB97M(2) is a double hybrid. Its second-order term can fail badly for a partly filled d shell, above all in the first row.", "CCSD(T)": "On restricted Hartree–Fock orbitals, in x2c-TZVPPall, plus MP2's change on going to x2c-QZVPPall with added diffuse functions. Hf to Hg instead have cc-pwCVTZ-PP and cc-pwCVQZ-PP, with core potentials. The valence is correlated, with any shells just under it, and the rest is frozen. It isn't extrapolated to a complete basis.", "thermal_terms": "An ideal gas at 1 bar, of rigid rotors with PBE0-D3(BJ)'s unscaled harmonic vibrations. The entropy of modes under about 100 cm⁻¹ is damped by Grimme's formula. Only one conformer counts, so entropies and free energies of floppy molecules are rough. All the methods share these terms, and the spin–orbit shift.", "charges_and_bond_orders": "Intrinsic charges and spin populations come from the DFT code's own form of intrinsic atomic orbitals, and bond orders are Wiberg–Mayer indices in similar orbitals.", "spin_orbit_coupling": "Its shift is that of self-consistent two-component PBE0, in a triple-zeta basis with spin–orbit core potentials on heavy atoms. A light degenerate radical has its first-order lowering instead, and a free F, Cl or Br atom has its hydride's shift plus that lowering (an atom's from the DFT code's built-in PBE atom)."}, "check_against_measurements": "This reaction counts as unchecked, as the check had too few cases like it. On 30 measured transition metals' bond enthalpies (nearly all to F, Cl or methyl, and none of them to Zr or Hf), ωB97M-V is off by a mean of 18 kJ/mol (4.8%), and passes the marks that were set beforehand.", "check_of_the_search": "Of 139 random reactions that were searched again, with 2.5 times the effort and other random starts, 0 of 263 species and 2 of 32 saddles came out over 4 kJ/mol lower. The largest fall in a barrier was 41 kJ/mol (13%). The reaction enthalpies moved by a mean of 0.1 kJ/mol (0.04%). That leaves out 1 whose repeat hadn't ended.", "products_less_reactants": {"enthalpy_at_298_K_kJ_per_mol": {"ωB97M-V": 261.1, "PBE0-D3(BJ)": 254.8, "r²SCAN-D4": 245.5, "ωB97M(2)": 268.2, "CCSD(T)": 266.7}, "agreement": "The 5 values agree on its sign. They span 23 kJ/mol, or 9% of ωB97M-V's.", "its_parts_kJ_per_mol": {"ωB97M-V electronic energy": 269.3, "spin–orbit shift": -0.1, "PBE0-D3(BJ) zero-point energy": -7.9, "heating to 298 K": -0.1}, "PBE0-D3(BJ)_entropy_at_298_K_J_per_mol_K": 176, "ωB97M-V_Gibbs_energy_at_1_bar_kJ_per_mol": {"298 K": 209, "500 K": 171, "700 K": 134}, "D3(BJ)_dispersion's_part_of_PBE0's_value_kJ_per_mol": 24.9}, "the_broken_bond_in_PBE0-D3(BJ)": {"ligand": "CH2Ph", "distances_Å": {"Zr–C": 2.24}, "bond_order": 0.72, "relaxed_force_constant_N_per_m": 147, "ligand's_intrinsic_charge_e": -0.22, "ligand's_Bader_charge_e": -0.4, "electronic_energy_to_part_the_unrelaxed_fragments_kJ_per_mol": 322, "their_relaxation_afterwards_kJ_per_mol": {"the rest": -29, "the ligand": -30}}, "ceilings_on_the_rate": {"method": "A rough ceiling, as no path was searched: the equilibrium constant, times the rate at which the two products would rejoin if every collision of hard spheres 5 Å across did so, and at most kT/h. A barrier to rejoining, a change of spin or the need to line up makes the real rate lower, perhaps by powers of ten. It's the forward rate alone, in the high-pressure limit, so a small molecule at a reactor's pressure can be far slower, and a surface far faster. The rates aren't checked against measurements, and an error of 10 kJ/mol changes one 8-fold at 300 °C. The methods share their entropies, whose error can be tenfold too, and isn't in the spread.", "200 °C": {"log10_of_the_rate_per_s": {"ωB97M-V": -9.8, "PBE0-D3(BJ)": -9.1, "r²SCAN-D4": -8.0, "ωB97M(2)": -10.5, "CCSD(T)": -10.4}, "spread_across_methods_in_powers_of_ten": 2.5, "in_ωB97M-V": {"set_by": "the products' parting", "ΔH_kJ_per_mol": 259, "log10_of_the_prefactor_of_exp(−ΔH/RT)_per_s": 18.9}}, "300 °C": {"log10_of_the_rate_per_s": {"ωB97M-V": -4.7, "PBE0-D3(BJ)": -4.1, "r²SCAN-D4": -3.3, "ωB97M(2)": -5.4, "CCSD(T)": -5.2}, "spread_across_methods_in_powers_of_ten": 2.1, "in_ωB97M-V": {"set_by": "the products' parting", "ΔH_kJ_per_mol": 258, "log10_of_the_prefactor_of_exp(−ΔH/RT)_per_s": 18.8}}, "400 °C": {"log10_of_the_rate_per_s": {"ωB97M-V": -1.2, "PBE0-D3(BJ)": -0.7, "r²SCAN-D4": 0.1, "ωB97M(2)": -1.7, "CCSD(T)": -1.6}, "spread_across_methods_in_powers_of_ten": 1.8, "in_ωB97M-V": {"set_by": "the products' parting", "ΔH_kJ_per_mol": 257, "log10_of_the_prefactor_of_exp(−ΔH/RT)_per_s": 18.7}}}, "species": [{"species": "Zr(CH2Ph)Cl3", "name": "(benzyl)trichlorozirconium", "formula": "C7H7Cl3Zr", "spin": "singlet", "starts_relaxed": {"by the learned potential": 24, "by DFT, until clearly higher": 1}, "in_PBE0-D3(BJ)": {"bonds_to_the_centre": [{"ligand": "CH2Ph", "count": 1, "distances_Å": {"Zr–C": 2.24}, "bond_order": 0.72, "relaxed_force_constant_N_per_m": 147, "ligand's_intrinsic_charge_e": -0.22}, {"ligand": "Cl", "count": 2, "distances_Å": {"Zr–Cl": 2.334}, "bond_order": 1.04, "relaxed_force_constant_N_per_m": 222, "ligand's_intrinsic_charge_e": -0.35}, {"ligand": "Cl", "count": 1, "distances_Å": {"Zr–Cl": 2.362}, "bond_order": 0.94, "relaxed_force_constant_N_per_m": 200, "ligand's_intrinsic_charge_e": -0.39}], "angles_degrees": {"C–Zr–Cl": [99, 106, 126], "Cl–Zr–Cl": [105, 109, 111]}, "centre's_charge_e": {"intrinsic": 1.29, "Bader": 2.29}, "dipole_moment_D": 3.92, "highest_filled_level_eV": -6.88, "orbital_gap_eV": 4.6, "zero_point_energy_kJ_per_mol": 318.6, "entropy_at_298_K_J_per_mol_K": 480, "strongest_harmonic_infrared_bands_[cm⁻¹,km/mol]": [[393, 96], [405, 101], [460, 52], [724, 48], [896, 49]], "atoms_Å": "Zr 0.000 0.000 0.000; C -1.181 -1.553 2.094; C -2.250 -1.095 2.854; C -3.518 -1.037 2.308; C -3.720 -1.452 0.995; C -2.666 -1.904 0.230; C -1.364 -1.984 0.764; C -0.204 -2.229 -0.082; H -0.195 -1.625 2.543; H -2.080 -0.775 3.874; H -4.349 -0.669 2.896; H -4.712 -1.406 0.562; H -2.830 -2.211 -0.796; H 0.654 -2.683 0.415; H -0.406 -2.668 -1.055; Cl 1.862 0.413 1.346; Cl 0.546 0.410 -2.231; Cl -1.739 1.524 0.482"}}, {"species": "ZrCl3", "name": "zirconium trichloride", "formula": "Cl3Zr", "spin": "doublet", "⟨S²⟩_in_ωB97M-V": 0.751, "starts_relaxed": {"by the learned potential": 16, "by DFT, until clearly higher": 5}, "in_PBE0-D3(BJ)": {"bonds_to_the_centre": [{"ligand": "Cl", "count": 3, "distances_Å": {"Zr–Cl": 2.327}, "bond_order": 1.03, "relaxed_force_constant_N_per_m": 235, "ligand's_intrinsic_charge_e": -0.36}], "angles_degrees": {"Cl–Zr–Cl": [120]}, "centre's_charge_e": {"intrinsic": 1.07, "Bader": 1.92}, "centre's_intrinsic_spin_population": 1.05, "dipole_moment_D": 0.0, "highest_filled_level_eV": -6.25, "orbital_gap_eV": 3.61, "zero_point_energy_kJ_per_mol": 8.6, "entropy_at_298_K_J_per_mol_K": 342, "strongest_harmonic_infrared_bands_[cm⁻¹,km/mol]": [[423, 245]], "atoms_Å": "Zr 0.000 0.000 0.000; Cl 0.529 -2.262 0.126; Cl -2.108 0.664 -0.728; Cl 1.581 1.598 0.600"}}, {"species": "CH2Ph", "name": "benzyl radical", "formula": "C7H7", "smiles": "[CH2]c1ccccc1", "spin": "doublet", "⟨S²⟩_in_ωB97M-V": 0.791}], "run_times": ["search over shapes, conformers and spins, with the learned potential OrbMol-v2, 3 runs (4 to 18 atoms): 11 to 78 s each on 4 vCPUs (AMD EPYC).", "PBE0-D3(BJ) relaxations and vibrations, in the DFT code (18 atoms): 454 s on 8 vCPUs (AMD EPYC).", "single points in four functionals, with PBE0's charges and bond orders, in the DFT code (18 atoms): 177 s on 8 vCPUs (AMD EPYC).", "PBE0-D3(BJ) relaxations and vibrations, in the DFT code, 2 runs (4 to 14 atoms): 91 to 356 s each on 4 vCPUs (AMD EPYC).", "single points in four functionals, with PBE0's charges and bond orders, in the DFT code, 2 runs (4 to 14 atoms): 59 to 86 s each on 4 vCPUs (AMD EPYC).", "PBE0 single points without and with spin–orbit coupling, in the DFT code (18 atoms): 26 s on 8 vCPUs (AMD EPYC).", "CCSD(T) in a triple-zeta basis, and MP2 in a quadruple-zeta one, in the DFT code (18 atoms): 30 s on one H200.", "PBE0 single points without and with spin–orbit coupling, in the DFT code, 2 runs (4 to 14 atoms): 27 to 39 s each on 4 vCPUs (AMD EPYC).", "CCSD(T) in a triple-zeta basis, and MP2 in a quadruple-zeta one, in the DFT code (4 atoms): 82 s on 8 vCPUs (AMD EPYC).", "CCSD(T) in a triple-zeta basis, and MP2 in a quadruple-zeta one, in the DFT code (14 atoms): 287 s on 16 vCPUs (AMD EPYC).", "PBE0-D3(BJ) single points of the two unrelaxed fragments, in the DFT code (4 atoms): 15 s on 8 vCPUs (AMD EPYC)."]}